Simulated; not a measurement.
{"formula": "La2MnScSe5", "space_group": "Cmc2_1", "property": "relaxed structure and formation energy", "method": {"name": "r²SCAN", "program": "dft", "known_error": "On magnetic metals in our tests, it missed measured formation enthalpies by 0.08 eV per atom and volumes by 2% on average. Its competing phases and elements may have used any of our builds. Put on one zero, their energies agreed within 0.13 meV per atom in nine of ten, but about one magnetic run in fifty ended in another state."}, "notes": ["A learned potential took the relaxation's first steps, and DFT finished it. No distortion of lower symmetry was looked for, except any that an order of spins or orbitals brings, so the crystal may be unstable against one.", "The hull is built from a list of measured and predicted phases of these elements, in the same method. Most of those were relaxed by a learned potential and then loosely by DFT, which in a few left the potential's cell as it was.", "In our tests the cohesive energies of 22 transition metals missed by 0.4 eV per atom on average, and a compound carries its elements' errors in proportion.", "The states at the Fermi level are averaged over about 0.1 eV.", "A label such as La1 counts that element's sites, in the structure's order.", "Our list of phases has no other structure of this formula, so none was compared.", "Without a U, r²SCAN can turn an insulating sulfide or selenide with moments into a metal, as r²SCAN did GaV₄S₈ in our tests, though most such metals had no gap in HSE06 either.", "r²SCAN can give a metal moments that are too large, or that the real one lacks, and can choose the wrong order."], "values": {"formation_energy_eV_per_atom": -1.919, "energy_above_hull_meV_per_atom": 51, "cohesive_energy_eV_per_atom": 5.0, "band_gap_eV": 0.0, "states_at_fermi_level_per_eV_per_atom": 0.48, "unenhanced_sommerfeld_coefficient_mJ_per_K2_per_mol_of_atoms": 1.12, "density_g_per_cm3": 5.76, "volume_Å3_per_atom": 24.74, "magnetic_order": "antiferromagnetic", "kind_of_order_is_decided_in_this_method": true, "net_moment_μB_per_formula_unit": 0.0, "dimensions_of_bonding": 3, "is_polar": true, "nearest_neighbours_Å": {"Mn–Se": 2.44, "Sc–Se": 2.7, "La–Se": 3.05}, "neighbours": {"La1 and La2": "8 Se at 3.05 to 3.47 Å", "Mn": "4 Se (1 at 2.44, 2 at 2.45 and 1 at 2.58 Å) and 2 Sc at 3.37 Å [MnSe₄, with angles of 91, 106, 113 and 119°]", "Sc": "6 Se at 2.70 to 2.80 Å and 2 Mn at 3.37 Å [ScSe₆ octahedron, angles 85 to 96°]", "Se1": "2 Mn at 2.45 Å (113° apart), 1 Sc at 2.70 Å and 2 La at 3.29 and 3.47 Å", "Se2": "2 Sc at 2.75 Å (96° apart) and 3 La (1 at 3.05 and 2 at 3.07 Å)", "Se3": "1 Mn at 2.58 Å, 2 Sc at 2.80 Å and 3 La (1 at 3.18 and 2 at 3.27 Å)", "Se4": "1 Sc at 2.72 Å and 4 La (2 at 3.11 and 2 at 3.15 Å)", "Se5": "1 Mn at 2.44 Å and 4 La (2 at 3.07 and 2 at 3.11 Å)"}, "shortest_distances_of_other_pairs_Å": {"La–Sc": 3.85, "La–Mn": 3.98}, "lowest_mixture_of_other_formulas": [{"formula": "La3ScSe6", "space_group": "Pnnm", "share_of_atoms": 0.556, "formation_energy_eV_per_atom": -2.268, "structure_is_by_analogy": true}, {"formula": "LaScSe3", "space_group": "Pnma", "share_of_atoms": 0.278, "formation_energy_eV_per_atom": -2.178, "structure_is_from": "our own calculations"}, {"formula": "MnSe", "space_group": "F-43m", "share_of_atoms": 0.111, "formation_energy_eV_per_atom": -0.94, "structure_is_from": "the Materials Project"}, {"formula": "Mn", "share_of_atoms": 0.056}], "energy_above_that_mixture_meV_per_atom": 51}, "structure": {"cell": {"a": 4.082, "b": 17.519, "c": 12.451}, "sites": [["La", "4a", 0, 0.1147, 0], ["La", "4a", 0, 0.1325, 0.3762], ["Mn", "4a", 0, 0.4443, 0.2381], ["Sc", "4a", 0, 0.2007, 0.6701], ["Se", "4a", 0, 0.0492, 0.6291], ["Se", "4a", 0, 0.2883, 0.0226], ["Se", "4a", 0, 0.3102, 0.3238], ["Se", "4a", 0, 0.3554, 0.6842], ["Se", "4a", 0, 0.4953, 0.9149]], "relaxed_in": "r²SCAN", "before_relaxation": {"source": "a calculated one from the Alexandria database", "space_group": "Cmc2_1", "cell": {"a": 4.105, "b": 17.564, "c": 12.27}, "sites": [["La", "4a", 0, 0.1162, 0], ["La", "4a", 0, 0.1285, 0.379], ["Mn", "4a", 0, 0.4373, 0.2402], ["Sc", "4a", 0, 0.1971, 0.6775], ["Se", "4a", 0, 0.0476, 0.6296], ["Se", "4a", 0, 0.2902, 0.0258], ["Se", "4a", 0, 0.3068, 0.3316], ["Se", "4a", 0, 0.3543, 0.687], ["Se", "4a", 0, 0.498, 0.9167]]}}, "notes_on_the_results": {"notes": ["Through its 8 Se, La1 shares faces with 3 La, edges with 3 La, 2 Mn and 3 Sc, and corners with 4 La, 2 Mn and 3 Sc. Through its 8 Se, La2 shares faces with 3 La and 1 Sc, edges with 3 La and 2 Sc, and corners with 4 La, 5 Mn and 2 Sc. Through its 4 Se, Mn shares edges with 2 La and 2 Sc, and corners with 7 La and 2 Mn (Mn–Se–Mn 113°). Through its 6 Se, Sc shares a face with 1 La, edges with 5 La, 2 Mn and 2 Sc, and corners with 5 La.", "The formation energy is relative to double hcp La, antiferromagnetic δ-Mn (lower in r²SCAN than its usual form), hcp Sc (ferromagnetic in r²SCAN, unlike the real metal; the moments lower that metal by about 40 meV per Sc atom) and trigonal Se.", "The MnSe in the mixture lies 40 meV per atom below its usual form, which is in space group Fm-3m (COD 1541251)."]}, "run_times": {"relaxation_and_ground_state": ["The learned potential PET-OMat, first guess at the structure, which DFT may not use (18 atoms): 8 s on 4 vCPUs (AMD EPYC).", "r²SCAN single point (18 atoms, 24 k-points, spin-polarised): 34 s on 4 vCPUs (AMD EPYC).", "r²SCAN single point, 11 runs (spin-polarised): from 18 s (18 atoms, 80 k-points, light settings) to 4.2 min (36 atoms, 96 k-points) on 16 vCPUs (Intel Xeon), summing to 15 min.", "r²SCAN relaxation, 2 runs (spin-polarised): 64 s (18 atoms, 120 k-points, 7 steps) and 3.4 min (36 atoms, 48 k-points, 6 steps) on 16 vCPUs.", "r²SCAN single point with band energies (36 atoms, 96 k-points, bands at 100 k-points, spin-polarised): 6.6 min on 16 vCPUs (Intel Xeon).", "Together these used 6.9 vCPU-hours."]}}